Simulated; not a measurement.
{"formula": "Sr3SnS4", "space_group": "Pmm2", "property": "refractive index and optical absorption", "method": {"name": "r²SCAN+rVV10 by independent particles, moved to HSE06's gap, without excitons, local fields, phonons or spin–orbit coupling", "program": "dft", "known_error": "In our tests on 54 crystals with direct gaps over 1.2 eV, it missed the refractive index measured below the gap by 3% on average, while Abbe numbers were about a quarter too high, and absorption near the edge was often only half the measured."}, "notes": ["The onsets share the error of HSE06's gap. In our tests on 150 semiconductors to which it gave 1 to 4 eV, HSE06 missed the measured gap by 0.3 eV on average, and was up to about 1 eV too narrow in ionic ones.", "Coordinates of k are in the reciprocal axes of the conventional cell."], "caution": "Some of these results are doubtful; see the notes after them.", "structure": {"cell": {"a": 4.207, "b": 11.939, "c": 4.259}, "sites": [["Sr", "1a", 0, 0, 0], ["Sr", "2h", 0.5, 0.2536, 0.4984], ["Sn", "1b", 0, 0.5, 0.0011], ["S", "1c", 0.5, 0, 0.4997], ["S", "1d", 0.5, 0.5, 0.4058], ["S", "2g", 0, 0.252, 0.0009]], "relaxed_in": "r²SCAN+rVV10", "starting_structure": "a calculated one from the Open Quantum Materials Database"}, "values": {"refractive_index_at_long_wavelengths": 2.6, "electronic_permittivity": 6.78, "refractive_index_at_589_nm": 2.76, "refractive_index_at_589_nm_by_polarisation": {"along a": 2.95, "along b": 2.61, "along c": 2.73}, "birefringence_at_long_wavelengths": 0.305, "birefringence_at_589_nm": 0.338, "abbe_number": null, "onset_of_direct_absorption_at_1_per_μm_eV": 1.15, "onset_above_band_gap_eV": 0.02, "onset_of_direct_absorption_at_10_per_μm_eV": 2.55, "direct_absorption_at_589_nm_per_μm": 6.7, "efficiency_of_an_ideal_solar_cell_0.5_μm_thick_by_direct_absorption_percent": 32.3}, "ground_state": {"method": "r²SCAN+rVV10", "program": "dft", "energy_above_hull_meV_per_atom": 28, "magnetic_order": "none"}, "notes_on_the_results": {"notes": ["Every transition is moved up by 0.25 eV, which makes the least direct gap 1.15 eV, as in HSE06. That is also its band gap, to within 0.02 eV.", "The transition across r²SCAN+rVV10's least direct gap, at the zone-boundary point k = (0, 0.5, 0.5), is allowed: its Kane energy 2|p|²/m is 2.04 eV, as a mean over polarisations (0.00 along a, 0.00 along b and 6.1 along c).", "Some polarisation reaches 1 per μm at 1.15 eV, and at 2.73 eV all of them do, a spread of 1.59 eV. By axis, it is first reached at 1.20 eV along a, 2.73 eV along b and 1.15 eV along c.", "Up to 8 eV, the mean ε₂, smoothed by 0.1 eV, has peaks of 5.5 at 3.0 eV and 8.5 at 5.0 eV.", "Light of 589 nm lies above the direct gap, so the index there is the real part of a complex one, which we haven't tested and which can change fast with the wavelength. The mean index rises by 0.1489 from 656 to 486 nm, for an Abbe number of 11.8, which doesn't count, since the crystal absorbs at or near those wavelengths.", "Sunlight (AM1.5G) offers 43.3 mA/cm² above the band gap of 1.13 eV, of which a film 500 nm thick on a mirror, with no reflection at its front, absorbs 41.8. With only the radiative loss of a perfect absorber with that gap, a film's efficiency would be 32.3%.", "The remaining notes are on the crystal's structure and ground state.", "At its size, the gap in r²SCAN+rVV10 is typically 20 to 40% too narrow, by our tests, and can be under half the real one."]}, "run_times": {"this_property": ["HSE06 single point with band energies (8 atoms, 96 k-points, bands at 1 k-point): 26 s on 16 vCPUs (AMD EPYC).", "r²SCAN+rVV10 single point with independent-particle optics (8 atoms, 80 k-points, 40-point k-mesh for the optics, 88 bands, k·p interpolation between the k-points): 67 s on 4 vCPUs (AMD EPYC).", "r²SCAN+rVV10 single point with independent-particle optics (8 atoms, 80 k-points, 1 k-point for the optics, 28 empty bands): 23 s on 4 vCPUs (AMD EPYC).", "Together these used 13 vCPU-minutes."]}}